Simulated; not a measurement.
{"formula": "SrCaMgSbAs", "space_group": "Cmc2_1", "property": "relaxed structure and formation energy", "method": {"name": "r²SCAN+rVV10", "program": "dft", "known_error": "On compounds with a large volume per atom in our tests, it missed measured formation enthalpies by 0.06 eV per atom and volumes by 1.7% on average. Its competing phases and elements may have used any of our builds. Put on one zero, their energies agreed within 0.13 meV per atom in nine of ten, but about one magnetic run in fifty ended in another state."}, "notes": ["A learned potential took the relaxation's first steps, and DFT finished it. No distortion of lower symmetry was looked for, except any that an order of spins or orbitals brings, so the crystal may be unstable against one.", "The values with spin–orbit coupling rest on a further run, with no atom moved. All the others leave it out.", "The hull is built from a list of measured and predicted phases of these elements, in the same method. Most of those were relaxed by a learned potential and then loosely by DFT, which in a few left the potential's cell as it was.", "Our list of phases has no other structure of this formula, so none was compared.", "Without spin–orbit coupling, a narrow gap in r²SCAN+rVV10 of a compound of Sb, Te, Hg or Tl can be too wide as well as too narrow."], "structure": {"cell": {"a": 4.539, "b": 17.746, "c": 7.073}, "sites": [["Sr", "4a", 0, 0.1913, 0], ["Ca", "4a", 0, 0.0207, 0.2808], ["Mg", "4a", 0, 0.4074, 0.1216], ["Sb", "4a", 0, 0.1713, 0.5107], ["As", "4a", 0, 0.4444, 0.4954]], "relaxed_in": "r²SCAN+rVV10", "before_relaxation": {"source": "a calculated one from the Open Quantum Materials Database", "space_group": "Cmc2_1", "cell": {"a": 4.565, "b": 17.884, "c": 7.122}, "sites": [["Sr", "4a", 0, 0.1911, 0], ["Ca", "4a", 0, 0.0203, 0.2858], ["Mg", "4a", 0, 0.4071, 0.1239], ["Sb", "4a", 0, 0.1719, 0.5104], ["As", "4a", 0, 0.444, 0.4994]]}}, "values": {"formation_energy_eV_per_atom": -1.206, "energy_above_hull_meV_per_atom": 0, "cohesive_energy_eV_per_atom": 3.57, "band_gap_eV": 0.98, "gap_is_direct": false, "least_direct_gap_eV": 1.32, "density_g_per_cm3": 4.07, "volume_Å3_per_atom": 28.49, "magnetic_order": "none", "formation_energy_with_spin_orbit_eV_per_atom": -1.206, "band_gap_with_spin_orbit_eV": 0.9, "least_direct_gap_with_spin_orbit_eV": 1.25, "dimensions_of_bonding": 3, "is_polar": true, "nearest_neighbours_Å": {"Mg–As": 2.72, "Mg–Sb": 2.78, "Ca–As": 3.05, "Sr–As": 3.31}, "neighbours": {"Sr": "2 As at 3.31 Å, 4 Sb (2 at 3.33, 1 at 3.48 and 1 at 3.63 Å) and 1 Ca at 3.62 Å", "Ca": "4 As (2 at 3.05 and 2 at 3.10 Å) and 1 Sb at 3.13 Å [CaAs₄, all to one side, with angles of 82, 94, 96 and 163°]", "Mg": "2 As at 2.72 and 2.78 Å and 2 Sb at 2.78 Å [MgAs₂Sb₂ tetrahedron, angles 95 to 113°]", "Sb": "2 Mg at 2.78 Å (110° apart), 1 Ca at 3.13 Å and 4 Sr (2 at 3.33, 1 at 3.48 and 1 at 3.63 Å)", "As": "2 Mg at 2.72 and 2.78 Å, 4 Ca (2 at 3.05 and 2 at 3.10 Å) and 2 Sr at 3.31 Å"}, "shortest_distances_of_other_pairs_Å": {"Ca–Mg": 3.23, "Ca–Ca": 3.61, "Sr–Mg": 3.92}, "lowest_mixture_of_other_formulas": [{"formula": "SrMg2As2", "space_group": "P-3m1", "share_of_atoms": 0.5, "formation_energy_eV_per_atom": -1.161, "structure_is_from": "the Materials Project"}, {"formula": "SrCa2Sb2", "space_group": "P-3m1", "share_of_atoms": 0.5, "formation_energy_eV_per_atom": -1.244, "structure_is_by_analogy": true}], "energy_above_that_mixture_meV_per_atom": -4}, "notes_on_the_results": {"notes": ["Through its 4 As, Ca shares edges with 4 Ca, and corners with 4 Ca (Ca–As–Ca 141°). That count leaves out Sr, Mg and Sb.", "The formation energy is relative to fcc Sr (ferromagnetic in r²SCAN+rVV10, unlike the real metal; the moments lower that metal by about 8 meV per Sr atom), fcc Ca, hcp Mg, rhombohedral Sb and grey As.", "No moments survive from a start with parallel spins.", "The band gap is indirect, from Γ to the zone-boundary point k = (0, 1, 0). The least direct gap lies at a point near k = (0, 0.49, 0). Here k is in the reciprocal axes of the conventional cell."]}, "run_times": {"relaxation_and_ground_state": ["The learned potential PET-MAD, first guess at the structure, which DFT may not use (10 atoms): 11 s on 4 vCPUs (AMD EPYC).", "r²SCAN+rVV10 single point, 3 runs (10 atoms): from 17 s (48 k-points) to 25 s (160 k-points) on 4 vCPUs (AMD EPYC), summing to 66 s.", "r²SCAN+rVV10 relaxation (10 atoms, 80 k-points, 5 steps): 15 s on 16 vCPUs (AMD EPYC).", "r²SCAN+rVV10 single point with band energies (10 atoms, 120 k-points, bands at 83 k-points): 18 s on 16 vCPUs (AMD EPYC).", "r²SCAN+rVV10 single point with band energies (10 atoms, 120 k-points, bands at 16 k-points): 22 s on 4 vCPUs (AMD EPYC).", "r²SCAN+rVV10+SOC single point with band energies (10 atoms, 48 k-points, bands at 13 k-points): 26 s on 16 vCPUs (AMD EPYC).", "Together these used 22 vCPU-minutes."]}}